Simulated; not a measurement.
{"formula": "AlNbO4", "space_group": "P2/c", "property": "lattice thermal conductivity", "of": {"temperature_K": 600}, "method": {"name": "the phonons' Boltzmann equation with three-phonon, four-phonon and isotope scattering, and wave-like tunnelling between branches, on forces from r²SCAN", "program": "The DFT code, phono3py 4.13 and FourPhonon 1.3, with our own scripts for the force constants", "known_error": "In our test of r²SCAN near 300 K on 44 crystals that are bonded in three dimensions, it lay typically 13% above single crystals' measured values and 50% above polycrystals', and one in ten was off by a factor of 2."}, "notes": ["The crystal is taken as perfectly ordered, and any mixing of its elements on one kind of site, as in a solid solution, would usually lower the conductivity, and greatly if their masses differ widely.", "The conductivity is a mean over directions, for the perfect lattice as it is at 0 K, whether or not that survives to this temperature.", "The force constants were fitted to the forces in 118 randomly displaced supercells, with Born charges found by perturbation theory with r²SCAN.", "The strongest bonds set the cubic forces' share, which says little of a loosely held atom.", "The carriers' medians are weighted by the heat that each mode carries, and that of the free path needn't be the product of the other two. These medians follow whichever modes still carry the heat, so more scattering can raise them.", "Branches are counted from the lowest at each wavevector.", "The phonons' mesh has 729 wavevectors, and a listed mode's share of the heat is that of all its equivalent wavevectors together. The modes nearest Γ also stand for the longer waves that the mesh misses, so their shares, and those of the lowest frequencies, depend on the mesh.", "Tunnelling between branches is in the conductivity, and is left out of the shares of the heat and of the medians.", "An element's sites are numbered in the order in which the structure lists them.", "Wavevectors q are in the reciprocal axes of the conventional cell.", "The remaining notes are on the crystal's structure and ground state.", "In a wide-gap oxide of Ti, V, Nb, Ta, Mo or W, the gap in r²SCAN is typically 0 to 15% below the measured edge of absorption, by our tests."], "structure": {"cell": {"a": 4.542, "b": 5.45, "c": 4.867, "beta": 91.88}, "sites": [["Al", "2e", 0, 0.1572, 0.25], ["Nb", "2f", 0.5, 0.6894, 0.25], ["O", "4g", 0.2227, 0.11, 0.9299], ["O", "4g", 0.2665, 0.3817, 0.4137]], "relaxed_in": "r²SCAN", "starting_structure": "a calculated one from the Alexandria database"}, "values": {"conductivity_W_per_m_K": 5.0, "conductivity_by_axis_W_per_m_K": {"a": 5.5, "b": 3.5, "c": 6.0}, "principal_conductivities_W_per_m_K": [3.5, 5.4, 6.2], "isotopically_pure_conductivity_W_per_m_K": 5.0, "conductivity_in_100_nm_grains_W_per_m_K": 4.2, "conductivity_by_axis_within_one_100_nm_grain_W_per_m_K": {"a": 4.6, "b": 3.0, "c": 5.2}, "frequency_below_which_heat_is_carried_in_100_nm_grains_cm-1": {"50%": 131, "90%": 435}, "percent_of_heat_by_the_lowest_three_branches_in_100_nm_grains": 60, "lattice_thermal_diffusivity_mm2_per_s": 1.3, "isochoric_heat_capacity_MJ_per_m3_K": 3.73, "heat_carriers": {"median_free_path_nm": 8.9, "median_speed_km_per_s": 3.8, "median_lifetime_ps": 2.1, "percent_of_heat_capacity_that_carries_half_the_heat": 1.0}, "frequency_below_which_heat_is_carried_cm-1": {"50%": 105, "90%": 390}, "percent_of_heat_by_frequency_cm-1": {"0 to 100": 47, "100 to 200": 24, "200 to 300": 11, "300 to 400": 8, "400 to 500": 4, "500 to 600": 3, "over 600": 3}, "percent_of_heat_by_branch": {"1": 16, "2": 24, "3": 27, "4": 3, "5": 3, "6": 3, "7 to 36": 25}, "modes_that_carry_the_most_heat": [{"branch": 3, "at": "q = (1/9, 0, 0)", "equivalent_wavevectors": 2, "frequency_cm-1": 68, "speed_km_per_s": 8.2, "lifetime_ps": 15, "percent_of_heat": 4.6}, {"branch": 3, "at": "q = (0, 0, 1/9)", "equivalent_wavevectors": 2, "frequency_cm-1": 67, "speed_km_per_s": 8.7, "lifetime_ps": 9.3, "percent_of_heat": 3.0}, {"branch": 3, "at": "q = (0, 1/9, 0)", "equivalent_wavevectors": 2, "frequency_cm-1": 55, "speed_km_per_s": 8.0, "lifetime_ps": 11, "percent_of_heat": 2.6}, {"branch": 2, "at": "q = (1/9, 1/9, 0)", "equivalent_wavevectors": 4, "frequency_cm-1": 52, "speed_km_per_s": 4.8, "lifetime_ps": 14, "percent_of_heat": 2.3}, {"branch": 2, "at": "q = (0, 1/9, 1/9)", "equivalent_wavevectors": 4, "frequency_cm-1": 50, "speed_km_per_s": 4.7, "lifetime_ps": 14, "percent_of_heat": 2.2}, {"branch": 2, "at": "q = (0, 0, 1/9)", "equivalent_wavevectors": 2, "frequency_cm-1": 37, "speed_km_per_s": 4.8, "lifetime_ps": 20, "percent_of_heat": 2.0}, {"branch": 2, "at": "q = (1/9, 0, 0)", "equivalent_wavevectors": 2, "frequency_cm-1": 39, "speed_km_per_s": 4.9, "lifetime_ps": 17, "percent_of_heat": 1.9}, {"branch": 3, "at": "q = (0, 1/9, 1/9)", "equivalent_wavevectors": 4, "frequency_cm-1": 81, "speed_km_per_s": 7.5, "lifetime_ps": 4.5, "percent_of_heat": 1.8}], "heat_capacity_weighted_anharmonic_linewidth_percent_of_frequency": 3.7, "cubic_forces_at_classical_thermal_displacements_percent_of_harmonic": 17, "four_phonon_percent_of_heat_carrying_phonons_scattering": 7, "tunnelling_percent_of_conductivity": 18}, "ground_state": {"method": "r²SCAN", "program": "dft", "energy_above_hull_meV_per_atom": 15, "magnetic_order": "none"}, "notes_on_the_results": {"notes": ["The direction of the lowest principal value lies along b.", "The conductivity would be 7% higher without four-phonon scattering, and unchanged in the relaxation-time approximation.", "Our own correction for the longest sound waves, which phono3py's mesh samples poorly, gives 11% of the conductivity.", "The grains' walls are taken to scatter every phonon. The conductivity in grains includes 0.90 W/(m K) of tunnelling, which was calculated again with the walls' scattering added to the modes' widths. The values by axis within one grain include tunnelling.", "Tunnelling isn't calculated again for the mean values without four-phonon scattering and with one isotope of each element, but is held at 0.90 W/(m K).", "By the fitted force constants, the lowest optical mode at Γ is 159 cm⁻¹, moving the atoms mostly along a, with 90% of its kinetic energy on Nb; and the lowest mode of the waves that double the cell, at q = (0, 1/2, 0), is 72 cm⁻¹, moving the atoms mostly along a, with 73% of its kinetic energy on Nb, 14% on O (12% on O1) and 12% on Al. A mode can be low because its atoms are heavy, so these shares needn't show which atom is held most loosely.", "A separate calculation of its harmonic spectrum, by frozen waves, found no imaginary mode at its own wavevectors.", "The remaining notes are on the crystal's structure and ground state.", "The crystal lies 15 meV per atom above another structure of this formula, one from the Materials Project in space group C2/m."]}, "run_times": {"this_property": ["Drawing of randomly displaced supercells: 2 s on 4 vCPUs (Intel Xeon).", "r²SCAN single point, 38 runs (60 atoms): from 7 s to 12 s (both of those: 2×2×2 k-mesh) on 16 vCPUs, summing to 5.6 min.", "r²SCAN single point, 84 runs: from 9 s (36 atoms, 2×2×2 k-mesh) to 23 s (48 atoms, 12 k-points) on 4 vCPUs (AMD EPYC), summing to 21 min.", "r²SCAN DFPT permittivity and Born charges with their ground state (12 atoms, 90 k-points, further k-points of its own for the field's response): 10 s on 16 vCPUs (AMD EPYC).", "phono3py and FourPhonon, phonon Boltzmann transport with three-phonon scattering and randomly sampled four-phonon processes, after a fit of force constants to given forces (12 atoms, 729 three-phonon q-points): 8.5 min on 16 vCPUs (AMD EPYC).", "Together these used 5.2 vCPU-hours."]}}